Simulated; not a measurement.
{"formula": "MgV4O8F4", "space_group": "P1", "property": "orbital make-up of the electronic states", "method": {"name": "r²SCAN+U (U = 1 eV on V), with Löwdin's projections of the states", "program": "our DFT code", "known_error": "In our tests on eleven compounds of Cr to Ni, VASP's U, which acts on other orbitals than our DFT code's, gave the d states 1 to 9 points more of the valence edge, in one made the lowest empty state another band's, and moved the d states' centre up by up to 0.4 eV and the anion's p down by up to 0.6 in the five where those were compared, while another choice of orbitals often changes a share by 10 to 60% of itself."}, "notes": ["Our DFT code projects the states on free atoms' orbitals, made orthogonal by Löwdin's method, and our own script averages over energy, so counts and shares are approximate.", "A shell's centre is the mean energy of the middle 80% of its filled states, over all its element's atoms, and its marks are the means around their 10% and 90% points. Its count includes its share of the bonds, so a formally empty shell has one too.", "What a shell has below the lowest energy that is counted, as in the 2s bands of N, O and F, is left out, so its count can be short.", "Energies are from the valence-band top, and states are counted down to −12 eV. A shell may have gaps between its marks, so its centre is a mean and needn't be a level. Weight in a distant band can pull a mark far out, and the centre too.", "The U lowers the filled states of the shell that it acts on and raises the empty ones, so these figures depend on its size.", "The shares of the highest filled and the lowest empty state are means over any states that are degenerate with them. Those within 0.3 eV can differ, since a flatter band nearby can outweigh that state.", "The rest of the states lies in shells that aren't named, such as most elements' outer s, or in no orbital, as between the atoms. Most metals' empty p shells aren't projected on, so their neighbours' counts and shares take in part of that weight.", "The remaining notes are on the crystal's structure and ground state.", "r²SCAN+U can choose the wrong magnetic order, or give one to a crystal that really has none.", "A U can give moments to a compound with one d electron that really has none, as it does the metal SrVO₃, and VO₂, whose ions really pair."], "caution": "The crystal's structure or ground state is in some doubt; see the notes after the results.", "values": {"filled_shells": {"V 3d": {"electrons_per_atom": 2.9, "centre_eV": -4.19, "lower_mark_eV": -5.9, "upper_mark_eV": -0.7}, "O 2p": {"electrons_per_atom": 4.8, "centre_eV": -3.59, "lower_mark_eV": -5.6, "upper_mark_eV": -1.8}, "F 2p": {"electrons_per_atom": 5.6, "centre_eV": -4.28, "lower_mark_eV": -5.9, "upper_mark_eV": -2.6}}, "shares_within_0.3_eV_of_the_valence_band_top_percent": {"V 3d": 73, "O 2p": 13, "F 2p": 11, "the rest": 2}, "shares_within_0.3_eV_of_the_conduction_band_bottom_percent": {"V 3d": 83, "O 2p": 14, "F 2p": 2, "the rest": 1}, "shares_of_the_highest_filled_state_percent": {"V 3d": 70, "O 2p": 17, "F 2p": 11, "the rest": 2}, "shares_of_the_lowest_empty_state_percent": {"V 3d": 84, "O 2p": 13, "F 2p": 2, "the rest": 1}}, "structure": {"cell": {"a": 4.975, "b": 5.333, "c": 8.836, "alpha": 82.46, "beta": 77.57, "gamma": 67.19}, "sites": [["Mg", "1a", -0.0055, 0.0106, -0.0027], ["V", "1a", 0.0092, 0.6421, 0.4356], ["V", "1a", 0.2353, -0.0031, 0.6423], ["V", "1a", 0.3281, 0.434, 0.8979], ["V", "1a", 0.6595, 0.5443, 0.1654], ["O", "1a", -0.001, 0.6172, 0.0164], ["O", "1a", 0.0371, 0.3919, 0.5686], ["O", "1a", 0.1588, 0.8759, 0.4977], ["O", "1a", 0.267, 0.1811, 0.83], ["O", "1a", 0.3076, 0.5121, 0.3015], ["O", "1a", 0.3982, 0.6571, 0.7568], ["O", "1a", 0.6007, 0.3327, 0.0129], ["O", "1a", 0.7421, 0.6615, 0.3142], ["F", "1a", 0.4042, 0.8418, 0.0665], ["F", "1a", 0.6307, 0.954, 0.5415], ["F", "1a", 0.8825, 0.0284, 0.7837], ["F", "1a", 0.9195, 0.1751, 0.2011]], "relaxed_in": "r²SCAN+U (U = 1 eV on V)", "starting_structure": "a calculated one from the Materials Project"}, "ground_state": {"method": "r²SCAN+U", "program": "our DFT code", "energy_above_hull_meV_per_atom": 94, "magnetic_order": "antiferromagnetic", "kind_of_order_is_decided_in_this_method": false}, "notes_on_the_results": {"notes": ["The remaining notes are on the crystal's structure and ground state.", "The magnetic order is undecided, since the lowest states are too close to rank with confidence.", "The gap depends on the order: in r²SCAN+U and on the same k-points, another state, with a net moment of 2.0 μB per formula unit, has a gap that is 0.12 eV narrower.", "The electrons with a U may settle in several states, and this is the lowest that a search found in this cell."]}, "run_times": {"this_property": ["Our DFT code, r²SCAN+U single point with density of states (34 atoms, 126 k-points, 528-point k-mesh for the density of states, spin-polarised): 11 min on 16 vCPUs (AMD EPYC)."]}}